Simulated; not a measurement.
{"formula": "Ba2ErCu4O8", "space_group": "Cmmm", "property": "surface energy and work function", "of": {"face": "(0 0 1)", "terminations": ["Ba2ErO2, with Cu4O6 at 1.92 Å beneath it as cut", "Cu4O6, with Ba2ErO2 at 1.92 Å beneath it as cut"]}, "method": {"name": "r²SCAN on a slab", "program": "our DFT code", "known_error": "In our r²SCAN tests on four faces of Fe and Ni, work functions were 0.25 to 1.0 eV too low, and Fe's mean surface energy matched measurement; other magnets' are untested."}, "notes": ["The slab was started in the crystal's magnetic order, and no other was tried at the face.", "The surface stress is rough: in our test on one face of a metal, it went from 0.8 to 1.9 N/m with the mesh and the thickness.", "The moments are sizes, for each element's outermost atoms, however deep those lie. Each is within a sphere whose radius is about 0.4 of its atom's shortest bond, so a change in that bond at the face changes the value by that alone.", "The cut breaks 15.4 Ba–O (2.73 to 2.96 Å), 3.8 Cu–O (1.93 Å) and 3.8 Er–O (2.37 Å) bonds per nm², for the two new faces together.", "The slab's two sides differ, so its energy and stress are their means, and any pair of numbers is in the order of the terminations.", "The slab is bare and stoichiometric. A learned potential (PET-OMat) chose its cut and starting positions, from which r²SCAN relaxed it, with its middle held. A reconstruction may have been missed, and no other thickness was tried.", "The remaining notes are on the crystal's structure and ground state.", "Er is calculated as trivalent, with its 4f electrons held in the core, so their moment and levels are left out. Its PAW file is pslibrary's, regenerated with an added f projector that was set by agreement with VASP.", "Without a U, r²SCAN can turn an insulating oxide or halide with moments into a metal.", "r²SCAN can give a metal moments that are too large, or that the real one lacks, and can choose the wrong order."], "structure": {"cell": {"a": 3.845, "b": 27.068, "c": 3.841}, "sites": [["Ba", "4i", 0, 0.1348, 0], ["Er", "2a", 0, 0, 0], ["Cu", "4j", 0, 0.2873, 0.5], ["Cu", "4j", 0, 0.44, 0.5], ["O", "4i", 0, 0.4483, 0], ["O", "4j", 0, 0.0515, 0.5], ["O", "4j", 0, 0.2181, 0.5], ["O", "4j", 0, 0.3545, 0.5]], "relaxed_in": "r²SCAN", "starting_structure": "a calculated one from the Materials Project", "slab": {"atoms": 90, "thickness_A": 11.5, "surface_cell": {"a": 7.69, "b": 13.67, "gamma": 81.9}}}, "values": {"mean_surface_energy_J_per_m2": 1.2, "work_function_eV": [1.54, 6.08], "mean_tensile_surface_stress_averaged_over_directions_N_per_m": 1.6, "outer_atoms_move_out_from_slab_middle_A": [{"O": 0.12, "Ba": -0.16, "Er": -0.19}, {"O": {"least": -0.11, "greatest": 0.04}, "Cu": {"least": -0.05, "greatest": 0.14}}], "moment_within_spheres_of_topmost_atoms_μB": [{"Cu": 0.47}, {"Cu": {"least": 0.07, "greatest": 0.49}}], "their_moment_within_spheres_in_the_crystal_μB": [{"Cu": {"least": 0.02, "greatest": 0.47}}, {"Cu": {"least": 0.02, "greatest": 0.47}}]}, "ground_state": {"method": "r²SCAN", "program": "our DFT code", "energy_above_hull_meV_per_atom": 0, "magnetic_order_without_4f_moments": "antiferromagnetic"}, "run_times": {"this_property": ["The learned potential PET-OMat, first guess at the structure, which DFT may not use (30 atoms): 12 s on 4 vCPUs (AMD EPYC).", "The learned potential PET-OMat, screening and relaxations of candidate slabs, 4 runs: from 88 s (at most 96 atoms, 1 face) to 7.3 min (at most 135 atoms, 4 faces) on 16 vCPUs (AMD EPYC), summing to 16 min.", "Our DFT code, r²SCAN relaxation in a fixed cell, 3 runs (spin-polarised, cell with vacuum): from 78 s (30 atoms, 49 k-points, 5 steps) to 8.9 min (90 atoms, 15 k-points, 8 steps) on 16 vCPUs (AMD EPYC), summing to 17 min.", "Our DFT code, r²SCAN single point, 6 runs (spin-polarised): from 2.0 min (30 atoms, 500 k-points) to 8.7 min (90 atoms, 32 k-points, cell with vacuum) on 16 vCPUs (AMD EPYC), summing to 29 min.", "Together these used 17 vCPU-hours.", "These runs were for 3 cuts of its faces together."]}}